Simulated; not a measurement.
{"formula": "SrZnCr2O8", "space_group": "R-3", "property": "surface energy and band edges", "of": {"face": "(2 -1 -1 6)", "termination": "2 O (out of SrZnO8), with half a plane of Cr at 0.98 Å, SrZnO6 (out of SrZnO8) at 1.97 Å and 2 Cr at 2.96 Å beneath it as cut"}, "method": {"name": "r²SCAN on a slab", "program": "dft"}, "notes": ["The cut isn't flat, but goes round some atoms.", "The cut breaks 16.3 Sr–O (2.86 Å) and 5.4 Zn–O (2.08 Å) bonds per nm², for the two new faces together.", "The slab is bare and stoichiometric. A learned potential (PET-OMat) chose its cut and starting positions, from which r²SCAN relaxed it, with its middle held.", "The remaining notes are on the crystal's structure and ground state.", "In a chromate or an alkali metal's vanadate, the gap in r²SCAN can be too wide, as four were by 15 to 23% in our tests."], "caution": "Some of these results are doubtful; see the notes after them.", "structure": {"cell": {"a": 4.942, "c": 21.177}, "sites": [["Sr", "3a", 0, 0, 0], ["Zn", "3b", 0, 0, 0.5], ["Cr", "6c", 0, 0, 0.2468], ["O", "6c", 0, 0, 0.3241], ["O", "18f", 0.0033, 0.3198, 0.2246]], "relaxed_in": "r²SCAN", "starting_structure": "a calculated one from the Alexandria database", "slab": {"atoms": 72, "thickness_A": 12.1, "surface_cell": {"a": 8.56, "b": 9.08, "gamma": 71.7}}}, "values": {"surface_energy_J_per_m2": null, "ionisation_energy_eV": null, "electron_affinity_eV": null}, "ground_state": {"method": "r²SCAN", "program": "dft", "energy_above_hull_meV_per_atom": 55, "magnetic_order": "none"}, "notes_on_the_results": {"notes": ["More than 3.5 Å below the face, neighbouring atoms move 0.5 Å against each other as the slab relaxes, so it may no longer be a piece of this crystal. So its figures are unreliable, and none is given as a value."], "on_the_method": {"known_error": "None applies, since it gives no value."}}, "run_times": {"this_property": ["The learned potential PET-OMat, first guess at the structure, which DFT may not use (12 atoms): 16 s on 4 vCPUs (AMD EPYC).", "The learned potential PET-OMat, screening and relaxations of candidate slabs, 3 runs (at most 128 atoms): from 2.2 min (1 face) to 7.7 min (15 faces) on 16 vCPUs, summing to 13 min.", "r²SCAN relaxation in a fixed cell, 6 runs (cell with vacuum): from 26 s (72 atoms, 4 k-points, 6 steps) to 92 s (72 atoms, 8 k-points, 6 steps) on 16 vCPUs, summing to 5.8 min.", "r²SCAN single point, 8 runs (cell with vacuum): from 8 s (48 atoms, 6 k-points) to 92 s (144 atoms, 6 k-points) on 16 vCPUs, summing to 6.0 min.", "r²SCAN single point, 3 runs (12 atoms): from 16 s (108 k-points) to 28 s (102 k-points) on 4 vCPUs (Intel Xeon), summing to 61 s.", "r²SCAN single point with band energies, 2 runs (cell with vacuum): 78 s (72 atoms, 15 k-points, bands at 22 k-points) and 3.6 min (144 atoms, 6 k-points, bands at 17 k-points) on 16 vCPUs (Intel Xeon).", "r²SCAN single point with band energies, 2 runs (12 atoms, bands at 1 k-point): 7 s (81 k-points) and 7 s (49 k-points) on 4 vCPUs (Intel Xeon).", "HSE06 single point with band energies (12 atoms, 81 k-points, bands at 3 k-points): 30 s on 16 vCPUs (Intel Xeon).", "HSE06 single point, 2 runs (cell with vacuum): 1.7 min (48 atoms, 6 k-points) and 4.0 min (96 atoms, 2 k-points) on 16 vCPUs (Intel Xeon).", "Together these used 9.6 vCPU-hours.", "These runs were for 4 cuts of its faces together."]}}